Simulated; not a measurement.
{"formula": "TiVAl2", "space_group": "I4/mmm", "property": "Bader charges", "method": {"name": "r²SCAN, with Bader's analysis of the density", "program": "our DFT code", "known_error": "In our tests on over 100 crystals, our DFT code's and VASP's mean charges of an element differed by 0.01 e in the median, and by about 0.3 e at most, in perchlorates, where our DFT code's match a calculation with all the electrons."}, "notes": ["A Bader charge is not an oxidation state: in a salt it's usually smaller, and in an alloy it also counts how the atoms share the space.", "Our own script averages the atoms' charges, and gives any maximum of the density on a bond between two like atoms of a non-metal or metalloid to those atoms.", "Electrons between the atoms, as in an electride, count as an atom's unless the density has a maximum there.", "The remaining notes are on the crystal's structure and ground state.", "r²SCAN can give a metal moments that are too large, or that the real one lacks, and can choose the wrong order."], "structure": {"cell": {"a": 3.912, "c": 7.998}, "sites": [["Ti", "2a", 0, 0, 0], ["V", "2b", 0, 0, 0.5], ["Al", "4d", 0, 0.5, 0.25]], "relaxed_in": "r²SCAN", "starting_structure": "a calculated one from the Alexandria database"}, "values": {"mean_charges_e": {"Ti": 0.88, "V": 0.11, "Al": -0.5}, "mean_basin_volumes_Å3": {"Ti": 12.0, "V": 14.8, "Al": 17.2}}, "ground_state": {"method": "r²SCAN", "program": "our DFT code", "energy_above_hull_meV_per_atom": 23, "magnetic_order": "ferrimagnetic"}, "run_times": {"this_property": ["Our DFT code, r²SCAN single point with Bader charges (4 atoms, 3,456 k-points, spin-polarised): 64 s on 4 vCPUs (AMD EPYC)."]}}